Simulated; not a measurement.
{"formula": "Rb4AgBr3", "space_group": "Cmmm", "property": "band gap", "method": {"name": "HSE06, without phonons or spin–orbit coupling, but for the values that name the coupling", "program": "dft", "known_error": "In our tests on 80 compounds of Cu or Ag, HSE06 missed the measured gap by 0.35 eV on average, and was usually too narrow."}, "notes": ["Coordinates of k are in the reciprocal axes of the conventional cell."], "structure": {"cell": {"a": 9.828, "b": 13.825, "c": 4.863}, "sites": [["Rb", "4g", 0.2424, 0, 0], ["Rb", "4j", 0, 0.2469, 0.5], ["Ag", "2c", 0.5, 0, 0.5], ["Br", "2d", 0, 0, 0.5], ["Br", "4e", 0.25, 0.25, 0]], "relaxed_in": "r²SCAN+rVV10", "starting_structure": "a calculated one from the Alexandria database"}, "values": {"band_gap_eV": 2.53, "gap_type": "direct", "valence_top_at": "zone-boundary point k = (0, 0, 0.5)", "conduction_bottom_at": "zone-boundary point k = (0, 0, 0.5)", "least_direct_gap_eV": 2.53, "band_gap_with_spin_orbit_eV": 2.52}, "ground_state": {"method": "r²SCAN+rVV10", "program": "dft", "energy_above_hull_meV_per_atom": 83, "band_gap_eV": 2.31, "magnetic_order": "none"}, "notes_on_the_results": {"notes": ["The gap with spin–orbit coupling is HSE06's, less the 0.01 eV that the coupling takes from the gap in r²SCAN on this structure."]}, "run_times": {"this_property": ["HSE06 single point with band energies (8 atoms, 45 k-points, bands at 7 k-points): 15 s on 16 vCPUs (Intel Xeon).", "r²SCAN single point, 2 runs (8 atoms): 11 s (32 k-points) and 12 s (120 k-points) on 4 vCPUs (Intel Xeon).", "r²SCAN single point with band energies, 2 runs (8 atoms, 32 k-points): 11 s (bands at 25 k-points) and 21 s (bands at 46 k-points) on 4 vCPUs (Intel Xeon).", "r²SCAN+SOC single point with band energies (8 atoms, 32 k-points, with a search for the band edges over many further k-points): 11 s on 16 vCPUs (Intel Xeon).", "Together these used 11 vCPU-minutes.", "Of these, the runs added for a study of the band edges with spin–orbit coupling (methods run: r²SCAN, r²SCAN+SOC) used 6.6 vCPU-minutes.", "A calculation may also rest on runs that weren't added for it."]}}